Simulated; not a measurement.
{"formula": "TiAl3", "space_group": "I4/mmm", "property": "Raman spectrum", "method": {"name": "harmonic modes at Γ, from force constants by perturbation theory in r²SCAN", "program": "The DFT code, with our own scripts for the modes and their symmetries", "known_error": "In our tests on 8 metals, half of 23 measured Raman lines were met within 2.1%, but three were 13 to 15% off."}, "notes": ["The lines' areas aren't calculated.", "The k-points can move a metal's low modes far: in our tests a denser mesh raised one by half in one metal, and made a large imaginary one real in another."], "caution": "Some of these results are doubtful; see the notes after them.", "values": {"lines_allowed_by_symmetry": 2, "strongest_line_cm-1": null, "strongest_line_percent_of_area": null, "strongest_line_efficiency_1e-9_per_cm_per_sr": null, "total_efficiency_1e-9_per_cm_per_sr": null, "lines": [{"frequency_cm-1": 269, "symmetry": "B1g", "kinetic_energy_and_motion": "Al 100%"}, {"frequency_cm-1": 349, "symmetry": "Eg", "kinetic_energy_and_motion": "Al 100%"}], "optical_modes_by_where_symmetry_allows_them": {"Raman": "B1g + Eg", "infrared": "2A2u + 2Eu"}}, "structure": {"cell": {"a": 3.824, "c": 8.562}, "sites": [["Ti", "2a", 0, 0, 0], ["Al", "2b", 0, 0, 0.5], ["Al", "4d", 0, 0.5, 0.25]], "relaxed_in": "r²SCAN", "starting_structure": "a calculated one from the Materials Project"}, "ground_state": {"method": "r²SCAN", "program": "dft", "energy_above_hull_meV_per_atom": 9, "magnetic_order": "none"}, "notes_on_the_results": {"notes": ["In r²SCAN the crystal has no gap, so any laser would be in resonance.", "A separate calculation of its harmonic spectrum, by frozen waves, found no imaginary mode at its own wavevectors.", "The remaining notes are on the crystal's structure and ground state.", "The crystal lies 9 meV per atom above another structure of this formula, in space group I4/mmm too but with its atoms arranged differently."]}, "run_times": {"this_property": ["r²SCAN DFPT Γ-point phonons with their ground state (4 atoms, 3,200 k-points): 83 s on 16 vCPUs (Intel Xeon)."]}}